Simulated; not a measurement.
{"formula": "Ti4Ni3Ru", "space_group": "P4/mmm", "property": "orbital make-up of the electronic states", "method": {"name": "r²SCAN, with Löwdin's projections of the states", "program": "our DFT code", "known_error": "In our tests on 61 crystals, our DFT code and VASP agreed within 0.05 eV on a centre and 1 point on a share nine times in ten, but another choice of orbitals often changes a share by 10 to 60% of itself, and typically moves a centre by 0.1 eV, or by 0.3 for an early metal's d and 0.7 for a metal's p."}, "notes": ["Our DFT code projects the states on free atoms' orbitals, made orthogonal by Löwdin's method, and our own script averages over energy, so counts and shares are approximate.", "A shell's centre is the mean energy of the middle 80% of its filled states, over all its element's atoms, and its marks are the means around their 10% and 90% points. Its count includes its share of the bonds, so a formally empty shell has one too.", "Energies are from the Fermi level, and states are counted down to −12 eV, or −17 for Ti 3d. A shell may have gaps between its marks, so its centre is a mean and needn't be a level. Weight in a distant band can pull a mark far out, and the centre too.", "Densities of states are of both spins, and are converged to about 5%, except beside narrow peaks and in dips. Those at the Fermi level are averaged over about 0.1 eV, so beside a steep edge they take in its tail.", "The rest of the states lies in shells that aren't named, such as most elements' outer s, or in no orbital, as between the atoms. Most metals' empty p shells aren't projected on, so their neighbours' counts and shares take in part of that weight.", "The remaining notes are on the crystal's structure and ground state.", "r²SCAN can give a metal moments that are too large, or that the real one lacks, and can choose the wrong order."], "structure": {"cell": {"a": 4.307, "c": 5.902}, "sites": [["Ti", "4i", 0, 0.5, 0.2463], ["Ni", "1a", 0, 0, 0], ["Ni", "1b", 0, 0, 0.5], ["Ni", "1c", 0.5, 0.5, 0], ["Ru", "1d", 0.5, 0.5, 0.5]], "relaxed_in": "r²SCAN", "starting_structure": "a calculated one from the Alexandria database"}, "values": {"filled_shells": {"Ti 3d": {"electrons_per_atom": 2.9, "centre_eV": -2.36, "lower_mark_eV": -4.3, "upper_mark_eV": -0.3}, "Ni 3d": {"electrons_per_atom": 8.8, "centre_eV": -2.63, "lower_mark_eV": -3.8, "upper_mark_eV": -1.3}, "Ru 4d": {"electrons_per_atom": 7.4, "centre_eV": -3.19, "lower_mark_eV": -4.5, "upper_mark_eV": -1.8}}, "states_at_the_fermi_level_per_eV_per_atom": 0.78, "mean_states_per_eV_per_atom_in_ranges_from_the_fermi_level": {"−1.5 to 0 eV": 0.65, "−0.3 to 0 eV": 0.97, "0 to 0.3 eV": 0.93, "0 to 1.5 eV": 1.32}, "shares_at_the_fermi_level_percent": {"Ti 3d": 56, "Ni 3d": 26, "Ru 4d": 3, "the rest": 15}, "states_at_the_fermi_level_per_eV_per_atom_of_its_element": {"Ti 3d": 0.87, "Ni 3d": 0.54, "Ru 4d": 0.21}}, "ground_state": {"method": "r²SCAN", "program": "our DFT code", "energy_above_hull_meV_per_atom": 68, "magnetic_order": "antiferromagnetic"}, "notes_on_the_results": {"notes": ["Within 1.5 eV of the Fermi level the density of states, per eV and atom and averaged over about 0.1 eV, is highest (1.65) at +1.10 eV. Within 1.5 eV of the Fermi level it is lowest (0.37) at −1.10 eV."]}, "run_times": {"this_property": ["Our DFT code, r²SCAN single point with density of states, 2 runs (32 atoms, 108 k-points, 726-point k-mesh for the density of states, spin-polarised): 1.7 to 3.7 min each on 16 vCPUs (AMD EPYC)."]}}